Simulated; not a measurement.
{"formula": "Ir2GeSi", "space_group": "Pmn2_1", "property": "optical response and colour of a metal", "method": {"name": "r²SCAN", "program": "dft", "known_error": "In our tests on 21 metals, its reflectance near 633 nm missed the measured one by 4 percentage points in the median, but by 19 to 28 in copper, TiN and AuAl₂, and in an earlier test by 38 in VN."}, "notes": ["The spectrum is that of independent particles, without local fields or spin–orbit coupling. The free electrons' damping isn't calculated, but taken as 0.1 eV. The transitions between bands are smeared by 0.1 eV, and their lifetimes, which would smooth peaks and dips, are left out.", "A reflectance is a flat surface's at normal incidence, and the colour is that of its mirror reflection in daylight. They and ε are means over polarisations. The film is free-standing and has that mean ε, and the sunlight is AM1.5G. The sphere is far smaller than the wavelength, and a value for a range is a mean over photon energy. The dip is the lowest clear local minimum from 390 to 750 nm, and its place is only rough.", "The lowest plasmon is taken as the first energy at which ε₁ rises through zero with an ε₂ under 2, or under 5 if that zero is sharp. The strongest peak of energy loss can lie far higher. Over 8 eV ε₁ often grazes zero, so the plasmon can be many eV wide, and another zero could have counted. Its energy hasn't been tested against measurement."], "values": {"unscreened_plasma_energy_of_free_electrons_eV": 4.74, "least_unscreened_plasma_energy_over_polarisations_eV": 2.99, "polarisation_of_plasmon_and_onset": "along a", "lowest_plasmon_eV": 21.57, "interband_onset_eV": null, "reflectance_percent": {"450 nm": 42, "550 nm": 40, "633 nm": 36, "650 nm": 35}, "permittivity_at_633_nm": {"ε1": 9.4, "ε2": 9.2}, "dip_in_reflectance": {"wavelength_nm": 670, "reflectance_percent": 34}, "interband_ε2": {"0.5 eV": 17, "0.75 eV": 11, "1 eV": 9.8, "1.25 eV": 8.8, "1.5 eV": 9.2, "2 eV": 9.2, "3 eV": 16, "5 eV": 12}, "colour_CIELAB": {"L*": 69, "a*": -2, "b*": -4, "C*": 4}, "sunlight_absorbed_by_an_opaque_piece_percent": 53, "daylight_through_a_10_nm_film_percent": 36, "width_of_hyperbolic_range_eV": 0.42, "absorption_of_a_small_sphere_in_water_um2_per_um3": {"400 to 700 nm": 9.5, "700 to 1350 nm": 8.1}, "mean_interband_ε2_from_800_to_2500_nm": 10}, "structure": {"cell": {"a": 3.446, "b": 5.562, "c": 6.223}, "sites": [["Ir", "2a", 0, 0.242, 0], ["Ir", "2a", 0, 0.7562, 0.0875], ["Ge", "2a", 0, 0.563, 0.7224], ["Si", "2a", 0, 0.0636, 0.3681]], "relaxed_in": "r²SCAN", "starting_structure": "a calculated one from the Open Quantum Materials Database"}, "ground_state": {"method": "r²SCAN", "program": "dft", "energy_above_hull_meV_per_atom": 34, "magnetic_order": "none"}, "notes_on_the_results": {"notes": ["The free electrons' plasma energy is 4.74 eV (6.4 along a, 3.0 along b and 4.2 along c). The plasmon is given for light polarised along a, where the crystal conducts best. That polarisation's ε₁ first rises through zero at 1.69 eV, but with an ε₂ of 6.1 that is too damped to count as a plasmon. The lowest zero that is sharp, or has little loss, is the plasmon at 21.57 eV.", "Up to 8 eV, the mean ε₂ of the transitions between bands has a local peak of 16 at 3.0 eV. For light polarised along a, the ε₂ of the transitions between bands is already over 1 at 0.3 eV, the lowest energy that is looked at, so no onset is given. A clear window, in which it stays under 1 just above the plasmon, is looked for only where the plasmon lies under 5 eV.", "At 633 nm, by axis, ε is 6.2 + 7.4i along a, 11 + 7.0i along b and 10 + 13i along c. Depending on the polarisation, it reflects 31% along a, 34% along b and 42% along c, a contrast of 11 points.", "Between 0.5 and 5 eV, a small sphere of it in water absorbs with its most prominent peak at 1.59 eV, where its cross-section for each volume is 13 μm² per μm³ and ε is −2.5 + 6.3i for the polarisation that absorbs most. By 5 eV that cross-section has risen further, to 30. The sphere's plasmon needs ε₁ near −3.5 and a small ε₂.", "From 1.01 eV to 1.43 eV the crystal is hyperbolic: ε₁ is negative for one polarisation and positive for another, and in both larger in size than ε₂. The loss matters least at 1.25 eV, where ε is −14 + 8.8i along a, 11 + 7.1i along b and 3.7 + 14i along c. Its lower end is set by the positive ε₁, and just beyond it ε is 6.2 + 6.2i along b. Its upper end is set by the negative ε₁, and just beyond it ε is −7.0 + 7.0i along a.", "The remaining notes are on the crystal's structure and ground state.", "The crystal lies 34 meV per atom above another structure of this formula, one from Alexandria in space group P2_1/c."]}, "run_times": {"this_property": ["r²SCAN single point with independent-particle optics (8 atoms, 540 k-points, 270-point k-mesh for the optics, 111 bands, k·p interpolation between the k-points): 2.0 min on 4 vCPUs (AMD EPYC)."]}}